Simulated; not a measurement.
{"series": "Decomposition of MO2F2 in the gas", "what_changes": "the metal M", "about": "These values are gathered from the members' own records, and the series may have further members that aren't given here. A pair of members is compared in the methods that have both. The methods disagree on it if two put it in opposite orders, each by more than any stated margin, and it's otherwise too close to tell if one is within that margin. Signs are counted likewise. A percentage is null where the mean size is within the margin. Agreement between methods doesn't show that they're right.", "quantities": [{"quantity": "log10 of the forward rate per second of the first step of decomposition, or of a ceiling on it, at 300 °C", "methods_and_checks": ["Single points in Gaussian bases in the DFT code, on PBE0-D3(BJ) structures, for the single steps that a search with the learned potential OrbMol-v2 found likeliest. Saddles have transition-state theory's rates, and bonds that break without one a ceiling, from rejoining at every collision. The rates are for 10 Pa of the vapour in 100 Pa of N2, and are forward ones alone, so less is lost where the products rejoin. Surfaces, chains and routes of several steps aren't counted, and can be far faster. Against 5 measured rates of silanes' and aluminium alkyls' eliminations at high pressure, the rates were off by a mean factor of 18.1 in ωB97M-V, 19.8 in PBE0-D3(BJ) and 86.0 in r²SCAN-D4. As free-energy barriers, in ωB97M-V, 8 differences between them of over 0.2 eV (0.68 on average) were 29% off, and 100% had the right sign. So ωB97M-V missed our pass mark (tenfold, with differences under 50% off and 85% right in sign). No transition metal's rate was checked, nor the slowing at low pressure."], "members": [{"member": "MoO2F2", "note": "In ωB97M-V at 300 °C the fastest is MoO2F2 → MoO2F + F, which has only a ceiling. Each channel is weighted by the share of the formula units that are in its reactant.", "ωB97M-V": -32.4, "PBE0-D3(BJ)": -32.2, "r²SCAN-D4": -34.3, "ωB97M(2)": -32.7, "CCSD(T)": -32.1}, {"member": "WO2F2", "note": "In ωB97M-V at 300 °C the fastest is WO2F2 → WO2F + F, which has only a ceiling. It's for single molecules, with no oligomer counted.", "ωB97M-V": -35.4, "PBE0-D3(BJ)": -35.1, "r²SCAN-D4": -36.8, "ωB97M(2)": -35.6, "CCSD(T)": -35.6}], "agreement": {"margin": 0.5, "all methods": {"on_each_member's_sign": {"agree": 2, "disagree": 0}, "on_each_pair's_order": {"agree": 1, "disagree": 0}}, "PBE0-D3(BJ) against ωB97M-V": {"on_each_member's_sign": {"agree": 2, "disagree": 0}, "on_each_pair's_order": {"agree": 1, "disagree": 0}, "mean_difference": 0.25, "mean_absolute_difference_as_percent_of_the_mean_size": 0.7, "mean_absolute_difference_in_changes_between_members_as_percent_of_their_mean_size": 3.3}, "r²SCAN-D4 against ωB97M-V": {"on_each_member's_sign": {"agree": 2, "disagree": 0}, "on_each_pair's_order": {"agree": 1, "disagree": 0}, "mean_difference": -1.65, "mean_absolute_difference_as_percent_of_the_mean_size": 4.9, "mean_absolute_difference_in_changes_between_members_as_percent_of_their_mean_size": 16.7}, "ωB97M(2) against ωB97M-V": {"on_each_member's_sign": {"agree": 2, "disagree": 0}, "on_each_pair's_order": {"agree": 1, "disagree": 0}, "mean_difference": -0.25, "mean_absolute_difference_as_percent_of_the_mean_size": 0.7, "mean_absolute_difference_in_changes_between_members_as_percent_of_their_mean_size": 3.3}, "CCSD(T) against ωB97M-V": {"on_each_member's_sign": {"agree": 2, "disagree": 0}, "on_each_pair's_order": {"agree": 1, "disagree": 0}, "mean_difference": 0.05, "mean_absolute_difference_as_percent_of_the_mean_size": 0.7, "mean_absolute_difference_in_changes_between_members_as_percent_of_their_mean_size": 16.7}}}]}